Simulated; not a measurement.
{"formula": "Rb2YUTe4", "space_group": "P2/m", "property": "a calculation that gave no result", "of": {"calculation": "an absorption spectrum", "settings": {"gap": "HSE06", "wavelength": 589, "thickness": 500}}, "method": {"name": "an absorption spectrum, for the crystal as relaxed in r²SCAN+rVV10", "program": "dft"}, "notes": ["The remaining notes are on the crystal's structure and ground state.", "A partly filled 5f shell has several states in r²SCAN, and a calculation can end in one that is up to 0.1 eV per atom above the lowest, with another gap and another ranking of the magnetic orders.", "The ground state's moments on uranium are the spins alone, without the orbital moments that spin–orbit coupling brings. The real moments on uranium, and their order, may be quite different, or they may vanish.", "The ground state's two gaps alone don't show whether spin–orbit coupling has inverted the bands.", "With spin–orbit coupling a gap in r²SCAN+rVV10 is usually too narrow, unless the bands are inverted, so it needn't be nearer the real one than the gap without.", "r²SCAN+rVV10 can choose the wrong magnetic order, or give one to a crystal that really has none."], "caution": "The crystal's structure or ground state is in some doubt; see the notes after the results.", "structure": {"cell": {"a": 7.903, "b": 4.557, "c": 8.835, "beta": 107.29}, "sites": [["Rb", "1a", 0, 0, 0], ["Rb", "1e", 0.5, 0.5, 0], ["Y", "1f", 0, 0.5, 0.5], ["U", "1g", 0.5, 0, 0.5], ["Te", "2m", 0.2281, 0, 0.7033], ["Te", "2n", 0.2577, 0.5, 0.2936]], "relaxed_in": "r²SCAN+rVV10", "starting_structure": "a calculated one from the Alexandria database"}, "ground_state": {"method": "r²SCAN+rVV10", "program": "dft", "energy_above_hull_meV_per_atom": 3, "magnetic_order": "antiferromagnetic"}, "notes_on_the_results": {"notes": ["The electrons settled in another state when the spectrum was calculated.", "The remaining notes are on the crystal's structure and ground state.", "In r²SCAN+rVV10, a gap as narrow as this crystal's is often half the real one, or less."]}, "run_times": {"this_calculation": ["r²SCAN+rVV10 single point with independent-particle optics (16 atoms, 64 k-points, 1 k-point for the optics, 57 empty bands, spin-polarised): 8.9 min on 16 vCPUs (Intel Xeon)."]}}